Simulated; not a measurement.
{"material": "amorphous Ge₂₂Te₇₈", "nominal_atomic_percent": {"Ge": 22.0, "Te": 78.0}, "how_its_cells_were_made": "A learned potential (a NEP) cooled 6 melts of about 100 atoms (starting temperature 1200 K) at 0.7 K/ps, under 0.3 GPa, and another, PET-MAD, annealed them. VASP, in r²SCAN+rVV10 without spin, then relaxed each glass's atoms and volume at 0 K. The melts were cooled under a load, which was chosen to bring six trial glasses near their measured densities. So fast a quench leaves more disorder than a real glass has, and the composition may really crystallise or unmix.", "cells": 6, "density": {"method": "The volume that VASP's r²SCAN+rVV10 gave after the learned potential's quench.", "known_error": "It was about 4% under the measured density in 32 chalcogenide glasses and films.", "g_per_cm3": 5.43}, "thermal_conductivity": {"method": "Calculated by the harmonic theory of Allen and Feldman, in r²SCAN+rVV10 without spin, by our plane-wave PAW DFT code. That relaxed each cell's atoms again at its volume, to 0.003 eV/Å, and found its force constants by perturbation theory, at 300 eV and Γ. They were interpolated to 4×4×4 wavevectors, with the long-ranged forces of the Born charges. Those forces are left out in cells 1, 2, 3 and 4, where the filled and empty levels at that k-point, which may be a defect's, lie within 0.5 eV, and the levels there are smeared by 0.05 eV. A mode's diffusivity sums its couplings to the others by the heat flux, and we gave that sum's delta function a Gaussian's standard deviation of 0.26 to 0.27 meV, which is four spacings of the lower half of the modes. The modes have Bose–Einstein statistics, and the structure is frozen at every temperature. Anharmonicity, the long free paths of sound waves, any electrons' heat and a film's interfaces are left out.", "known_error": "It usually reads low, and it failed its check on changes. For about 35 chalcogenide glasses and films at room temperature, it gave a median of about 0.75 of the measured value, and 0.6 to 1.15 for eight in ten. Most bulk selenides read about 0.7, as did Ge₂Sb₂Te₅, the best-measured film, while one laboratory's films and two Te-rich glasses mostly read high. It followed the changes among bulk Ge–Ga–Se glasses, but among like tellurides it did worse than assuming none. Other temperatures are unchecked, and many such glasses soften or crystallise below 600 K.", "numerical_tests": "In tests on about ten chalcogenide cells, another k-point moved the value at 300 K by up to 4%, and the recommended 500 eV by about 1% at most. Leaving out the Born charges' forces lowered it by 2 to 6%. VASP's force constants, with our own sum, gave 7% more in one cell. Twice the atoms moved GeSe₂'s by −1 ± 3%.", "cautions": ["Some of these results are doubtful; see the notes after them."], "at_300_k_w_per_m_k": 0.128, "its_standard_error_over_the_cells": 0.004, "by_cell_at_300_k_w_per_m_k": {"1": 0.113, "2": 0.138, "3": 0.137, "4": 0.13, "5": 0.126, "6": 0.125}, "thermal_diffusivity_at_300_k_mm2_per_s": 0.112, "by_temperature_w_per_m_k": {"100 K": 0.122, "150 K": 0.125, "200 K": 0.127, "250 K": 0.128, "300 K": 0.128, "400 K": 0.128, "500 K": 0.129, "600 K": 0.129}, "notes_on_the_results": {"cautions": ["In cell 2, some interpolated modes away from Γ are imaginary, and are left out."]}}, "minimum_thermal_conductivity": {"method": "Cahill and Pohl's formula, for comparison, with the speeds of sound from Voigt's averages of VASP's r²SCAN+rVV10 elastic constants. For those a learned potential proposed how the ions follow a strain.", "known_error": "It reads high. For about 35 chalcogenides, the value at 300 K was a median 1.3 times the measured one, and 1.1 to 2.1 for eight in ten. Such cells' Young's moduli average about 14% under the measured ones, so the speeds are probably a little low.", "longitudinal_and_transverse_speeds_km_per_s": [2.16, 1.17], "at_300_k_w_per_m_k": 0.23, "at_high_temperature_w_per_m_k": 0.23}, "thermodynamics": {"method": "Our harmonic sums over the same r²SCAN+rVV10 modes of our DFT code, at constant volume.", "known_error": "They weren't checked against measurements. They leave out anharmonicity, expansion, the glass transition and the configurational entropy.", "heat_capacity_j_per_g_k": {"100 K": 0.175, "150 K": 0.195, "200 K": 0.203, "250 K": 0.208, "300 K": 0.21, "400 K": 0.213, "500 K": 0.214, "600 K": 0.214}, "vibrational_entropy_at_300_k_j_per_k_and_mole_of_atoms": 48.8, "zero_point_energy_mev_per_atom": 19.1}, "vibrations": {"method": "Our sums over the same harmonic r²SCAN+rVV10 modes and Allen–Feldman diffusivities of our DFT code, with the cells pooled. A participation ratio is 1 where all atoms share a mode's energy equally.", "known_error": "They weren't checked against measurements. In four cells of various glasses, VASP's wavenumbers agreed within about 5 cm⁻¹ (root mean square). So small a cell describes the lowest band poorly, and overstates a localised mode's participation ratio.", "columns": ["per cent of the modes", "their mean diffusivity in mm²/s", "per cent of the conductivity at 300 K", "their mean participation ratio at Γ", "per cent of the infrared intensity at Γ, by the Born charges of cells 5 and 6"], "by_wavenumber_per_cm": {"0 to 20": [3.9, 0.447, 15.8, 0.41, 0.7], "20 to 40": [12.7, 0.247, 28.8, 0.47, 5.0], "40 to 60": [16.1, 0.169, 24.8, 0.47, 8.7], "60 to 80": [16.4, 0.121, 18.0, 0.44, 12.9], "80 to 100": [9.6, 0.07, 6.1, 0.31, 12.8], "100 to 120": [5.3, 0.037, 1.8, 0.14, 11.0], "120 to 140": [7.3, 0.031, 2.0, 0.16, 9.3], "140 to 160": [5.9, 0.017, 0.9, 0.1, 5.8], "160 to 180": [6.1, 0.012, 0.6, 0.07, 5.7], "180 to 200": [3.7, 0.006, 0.2, 0.05, 4.9], "200 to 220": [6.4, 0.011, 0.6, 0.07, 14.3], "220 to 240": [5.1, 0.009, 0.4, 0.06, 7.2], "240 to 260": [1.2, 0.006, 0.1, 0.04, 1.6], "260 to 280": [0.2, 0.0, 0.0, 0.02, 0.1]}}, "run_times": ["r²SCAN+rVV10 relaxation, perturbation theory and Allen–Feldman sums in our DFT code, 4 runs (100 atoms): 2,887 to 3,307 s each on 16 vCPUs (AMD EPYC).", "r²SCAN+rVV10 relaxation, perturbation theory with a field and Allen–Feldman sums in our DFT code, 2 runs (100 atoms): 3,411 to 3,462 s each on 16 vCPUs (AMD EPYC)."]}